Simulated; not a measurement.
{"formula": "CaGaGe3", "space_group": "P2_1/m", "property": "Bader charges", "method": {"name": "r²SCAN, with Bader's analysis of the density", "program": "our DFT code", "known_error": "In our tests on over 100 crystals, our DFT code's and VASP's mean charges of an element differed by 0.01 e in the median, and by about 0.3 e at most, in perchlorates, where our DFT code's match a calculation with all the electrons."}, "notes": ["Sites are numbered by element in the order of the structure's list, and are given only where an element's atoms differ by 0.05 e or more.", "A Bader charge is not an oxidation state: in a salt it's usually smaller, and in an alloy it also counts how the atoms share the space.", "Our own script averages the atoms' charges, and gives any maximum of the density on a bond between two like atoms of a non-metal or metalloid to those atoms.", "Electrons between the atoms, as in an electride, count as an atom's unless the density has a maximum there."], "structure": {"cell": {"a": 4.258, "b": 8.208, "c": 6.758, "beta": 106.62}, "sites": [["Ca", "2e", 0.0033, 0.25, 0.0062], ["Ga", "2e", 0.2923, 0.25, 0.5969], ["Ge", "2e", 0.6949, 0.25, 0.3899], ["Ge", "4f", 0.4635, 0.0034, 0.8132]], "relaxed_in": "r²SCAN", "starting_structure": "a calculated one from the Alexandria database"}, "values": {"mean_charges_e": {"Ca": 1.4, "Ga": 0.28, "Ge": -0.56}, "charges_of_unlike_sites_e": {"Ge1": -0.29, "Ge2": -0.69}, "mean_basin_volumes_Å3": {"Ca": 14.4, "Ga": 19.5, "Ge": 26.4}}, "ground_state": {"method": "r²SCAN", "program": "our DFT code", "energy_above_hull_meV_per_atom": 112, "magnetic_order": "none"}, "run_times": {"this_property": ["Our DFT code, r²SCAN single point with Bader charges (10 atoms, 360 k-points): 25 s on 16 vCPUs (Intel Xeon)."]}}